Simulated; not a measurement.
{"formula": "KCeAgS3", "space_group": "Cmcm", "property": "relaxed structure and formation energy", "method": {"name": "r²SCAN+rVV10", "program": "dft", "known_error": "On compounds with a large volume per atom in our tests, it missed measured formation enthalpies by 0.06 eV per atom and volumes by 1.7% on average. Its competing phases and elements may have used any of our builds. Put on one zero, their energies agreed within 0.13 meV per atom in nine of ten, but about one magnetic run in fifty ended in another state."}, "notes": ["A learned potential took the relaxation's first steps, and DFT finished it. No distortion of lower symmetry was looked for, except any that an order of spins or orbitals brings, so the crystal may be unstable against one.", "The hull is built from a list of measured and predicted phases of these elements, in the same method. Most of those were relaxed by a learned potential and then loosely by DFT, which in a few left the potential's cell as it was.", "In our tests the cohesive energies of 22 transition metals missed by 0.4 eV per atom on average, and a compound carries its elements' errors in proportion.", "A label such as S1 counts that element's sites, in the structure's order.", "The formation energy is relative to bcc K, fcc Ag, fcc Ce and orthorhombic S₈.", "Our list of phases has no other structure of this formula, so none was compared.", "r²SCAN leaves the 4f electron of trivalent Ce at the Fermi level, which can make an insulator a metal. A partly filled 4f shell has several states in r²SCAN, and a calculation can end in one that is up to 0.1 eV per atom above the lowest.", "r²SCAN+rVV10 puts Cu's and Ag's filled d levels too high, so such a compound's gap is typically 0.6 to 1.1 eV too narrow, and can close."], "caution": "Some of these results are doubtful; see the notes after them.", "structure": {"cell": {"a": 4.123, "b": 13.677, "c": 10.521}, "sites": [["K", "4c", 0, 0.2584, 0.25], ["Ag", "4c", 0, 0.543, 0.25], ["Ce", "4a", 0, 0, 0], ["S", "4c", 0, 0.9342, 0.25], ["S", "8f", 0, 0.3708, 0.5439]], "relaxed_in": "r²SCAN+rVV10", "before_relaxation": {"source": "a guess, made by putting other elements into another crystal's structure, and relaxing or resizing it with learned potentials", "space_group": "Cmcm", "cell": {"a": 4.135, "b": 14.088, "c": 10.56}, "sites": [["K", "4c", 0, 0.2587, 0.25], ["Ag", "4c", 0, 0.5418, 0.25], ["Ce", "4a", 0, 0, 0], ["S", "4c", 0, 0.9351, 0.25], ["S", "8f", 0, 0.3744, 0.5446]]}}, "values": {"formation_energy_eV_per_atom": -1.509, "energy_above_hull_meV_per_atom": 0, "cohesive_energy_eV_per_atom": 4.45, "band_gap_eV": 1.1, "gap_is_direct": true, "least_direct_gap_eV": 1.1, "density_g_per_cm3": 4.29, "volume_Å3_per_atom": 24.72, "magnetic_order": "none", "dimensions_of_bonding": 3, "is_polar": false, "nearest_neighbours_Å": {"Ag–S": 2.47, "Ce–S": 2.75, "K–S": 3.17}, "neighbours": {"K": "8 S (2 at 3.17, 2 at 3.45 and 4 at 3.47 Å)", "Ag": "4 S (2 at 2.47 and 2 at 2.54 Å) and 4 Ce at 3.39 Å [AgS₄ tetrahedron, angles 106 to 123°]", "Ce": "6 S (4 at 2.75 and 2 at 2.78 Å) and 4 Ag at 3.39 Å [CeS₆ octahedron, angles 83 to 97°]", "S1": "2 Ag at 2.54 Å, 2 Ce at 2.78 Å and 2 K at 3.17 Å", "S2": "1 Ag at 2.47 Å, 2 Ce at 2.75 Å and 3 K (1 at 3.45 and 2 at 3.47 Å)"}, "shortest_distances_of_other_pairs_Å": {"K–Ag": 3.6}, "lowest_mixture_of_other_formulas": [{"formula": "K2CeAg2S4", "space_group": "C2/m", "share_of_atoms": 0.67, "formation_energy_eV_per_atom": -1.3, "structure_is_from": "Alexandria"}, {"formula": "Ce3S5", "space_group": "Pnma", "share_of_atoms": 0.17, "formation_energy_eV_per_atom": -2.321, "structure_is_by_analogy": true}, {"formula": "KCe2S6", "space_group": "Immm", "share_of_atoms": 0.128, "formation_energy_eV_per_atom": -1.72, "structure_is_by_analogy": true}, {"formula": "KAg5S3", "space_group": "P-62c", "share_of_atoms": 0.032, "formation_energy_eV_per_atom": -0.383, "structure_is_from": "the Materials Project"}], "energy_above_that_mixture_meV_per_atom": -11}, "notes_on_the_results": {"notes": ["Through its 4 S, Ag shares edges with 4 Ce, and corners with 2 Ag (Ag–S–Ag 108°). Through its 6 S, Ce shares edges with 4 Ag and 2 Ce, and corners with 2 Ce (Ce–S–Ce 142°). That count leaves out K.", "The relaxed crystal is itself among the listed phases, one built by analogy with a form of RbAgUS₃.", "No moments survive from a start with parallel spins.", "The band gap is direct, at a point near k = (0, 1, 0.13). The valence bands are as high at Γ, to within 0.01 eV. The conduction bands are as low at the zone-boundary point k = (0.5, 0.5, 0), to within 0.01 eV. Here k is in the reciprocal axes of the conventional cell.", "Its Ce comes out tetravalent, with no moment, which is doubtful in a compound without N, O, F or Cl: in our tests Ce was trivalent in all 30 such compounds that had a gap and a measured structure, though most of their formulas ask for that. So the real crystal, if it exists, may have moments on Ce, and then a narrower gap or none, whatever the method's usual error."]}, "run_times": {"relaxation_and_ground_state": ["The learned potential PET-MAD, first guess at the structure, which DFT may not use (12 atoms): 13 s on 4 vCPUs (AMD EPYC).", "r²SCAN+rVV10 single point, 2 runs (12 atoms): 32 s (48 k-points, spin-polarised) and 36 s (144 k-points) on 4 vCPUs (Intel Xeon).", "r²SCAN+rVV10 relaxation (12 atoms, 48 k-points, 6 steps): 13 s on 16 vCPUs (Intel Xeon).", "r²SCAN+rVV10 single point with band energies (12 atoms, 48 k-points, bands at 52 k-points): 9 s on 16 vCPUs (Intel Xeon).", "r²SCAN+rVV10 single point with band energies, 2 runs (12 atoms, 48 k-points): 20 s (bands at 7 k-points) and 21 s (bands at 19 k-points) on 4 vCPUs (Intel Xeon).", "Together these used 14 vCPU-minutes."]}}